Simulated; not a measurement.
{"formula": "YZn2Si2", "space_group": "I4/mmm", "property": "optical response and colour of a metal", "method": {"name": "r²SCAN", "program": "dft", "known_error": "In our tests on 21 metals, its reflectance near 633 nm missed the measured one by 4 percentage points in the median, but by 19 to 28 in copper, TiN and AuAl₂, and in an earlier test by 38 in VN."}, "notes": ["The spectrum is that of independent particles, without local fields or spin–orbit coupling. The free electrons' damping isn't calculated, but taken as 0.1 eV. The transitions between bands are smeared by 0.1 eV, and their lifetimes, which would smooth peaks and dips, are left out.", "A reflectance is a flat surface's at normal incidence, and the colour is that of its mirror reflection in daylight. They and ε are means over polarisations. The film is free-standing and has that mean ε, and the sunlight is AM1.5G. The sphere is far smaller than the wavelength, and a value for a range is a mean over photon energy. The dip is the lowest clear local minimum from 390 to 750 nm, and its place is only rough.", "The lowest plasmon is taken as the first energy at which ε₁ rises through zero with an ε₂ under 2, or under 5 if that zero is sharp. The strongest peak of energy loss can lie far higher. Over 8 eV ε₁ often grazes zero, so the plasmon can be many eV wide, and another zero could have counted. Its energy hasn't been tested against measurement."], "structure": {"cell": {"a": 4.012, "c": 10.758}, "sites": [["Y", "2a", 0, 0, 0], ["Zn", "4d", 0, 0.5, 0.25], ["Si", "4e", 0, 0, 0.3904]], "relaxed_in": "r²SCAN", "starting_structure": "a calculated one from the Alexandria database"}, "values": {"unscreened_plasma_energy_of_free_electrons_eV": 5.86, "least_unscreened_plasma_energy_over_polarisations_eV": 4.93, "polarisation_of_plasmon_and_onset": "along c", "lowest_plasmon_eV": 15.07, "interband_onset_eV": null, "reflectance_percent": {"450 nm": 52, "550 nm": 57, "633 nm": 62, "650 nm": 62}, "permittivity_at_633_nm": {"ε1": -6.3, "ε2": 23}, "dip_in_reflectance": {"wavelength_nm": 400, "reflectance_percent": 47}, "interband_ε2": {"0.5 eV": 26, "0.75 eV": 30, "1 eV": 30, "1.25 eV": 28, "1.5 eV": 28, "2 eV": 22, "3 eV": 14, "5 eV": 9.5}, "plasmonic_quality_−ε1/ε2_at_633_nm": 0.27, "colour_CIELAB": {"L*": 81, "a*": 2, "b*": 6, "C*": 6}, "sunlight_absorbed_by_an_opaque_piece_percent": 38, "daylight_through_a_10_nm_film_percent": 23, "width_of_hyperbolic_range_eV": 0.0, "absorption_of_a_small_sphere_in_water_um2_per_um3": {"400 to 700 nm": 15, "700 to 1350 nm": 4.2}, "mean_interband_ε2_from_800_to_2500_nm": 29}, "ground_state": {"method": "r²SCAN", "program": "dft", "energy_above_hull_meV_per_atom": 95, "magnetic_order": "none"}, "notes_on_the_results": {"notes": ["The free electrons' plasma energy is 5.86 eV (4.9 across c and 7.4 along c). The plasmon is given for light polarised along c, where the crystal conducts best. With the transitions between bands, the lowest plasmon lies at 15.07 eV, where that polarisation's ε₁ rises through zero and ε₂, with the free electrons' part, is 0.32.", "Up to 8 eV, the mean ε₂ of the transitions between bands has a local peak of 18 at 3.8 eV. For light polarised along c, the ε₂ of the transitions between bands is already over 1 at 0.3 eV, the lowest energy that is looked at, so no onset is given. A clear window, in which it stays under 1 just above the plasmon, is looked for only where the plasmon lies under 5 eV.", "At 633 nm, depending on the polarisation, it reflects 59% across c and 68% along c, a contrast of 9 points.", "The absorption of a small sphere of it in water has no strong, clear peak between 0.5 and 5 eV, but rises to 49 μm² per μm³ by 5 eV. The sphere's plasmon needs ε₁ near −3.5 and a small ε₂.", "From 0.92 eV to 1.73 eV, ε₁ is negative for one polarisation and positive for another, and that is the widest of several such stretches. But to count as hyperbolic it has to be larger in size than ε₂ in both, and no such range is 0.05 eV wide. Within that stretch it comes nearest at 1.44 eV, where ε is 7.6 + 28i across c and −22 + 30i along c."]}, "run_times": {"this_property": ["r²SCAN single point with independent-particle optics (5 atoms, 800 k-points, 400-point k-mesh for the optics, 54 bands, k·p interpolation between the k-points): 43 s on 4 vCPUs (Intel Xeon)."]}}